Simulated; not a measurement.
{"formula": "MnFeIrSi", "space_group": "F-43m", "property": "relaxed structure and formation energy", "method": {"name": "r²SCAN", "program": "dft", "known_error": "On magnetic metals in our tests, it missed measured formation enthalpies by 0.08 eV per atom and volumes by 2% on average. Its competing phases and elements may have used any of our builds. Put on one zero, their energies agreed within 0.13 meV per atom in nine of ten, but about one magnetic run in fifty ended in another state."}, "notes": ["A learned potential took the relaxation's first steps, and DFT finished it. No distortion of lower symmetry was looked for, except any that an order of spins or orbitals brings, so the crystal may be unstable against one.", "The values with spin–orbit coupling rest on a further run, with no atom moved and the spins started along c. All the others leave it out.", "The hull is built from a list of measured and predicted phases of these elements, in the same method. Most of those were relaxed by a learned potential and then loosely by DFT, which in a few left the potential's cell as it was.", "In our tests the cohesive energies of 22 transition metals missed by 0.4 eV per atom on average, and a compound carries its elements' errors in proportion.", "The states at the Fermi level are averaged over about 0.1 eV.", "Our list of phases has no other structure of this formula, so none was compared.", "r²SCAN puts the magnetic metals Cr, Fe and Co too low in energy beside many of their compounds, so one that has been made can seem unstable, most of all where that element is among its competing phases. In our tests, the formation energies of CoSb, Co₂P, Zr₂Co, HfCo₂, FeGe, FeSi and Cr₃Si lay about 0.1 to 0.2 eV per atom above measured ones, but those of Pt's alloys with Cr or Fe (CrPt₃, FePt, FePt₃ and Fe₃Pt) lay about as far below.", "r²SCAN can give a metal moments that are too large, or that the real one lacks, and can choose the wrong order."], "caution": "Some of these results are doubtful; see the notes after them.", "structure": {"cell": {"a": 5.826}, "sites": [["Mn", "4a", 0, 0, 0], ["Fe", "4c", 0.25, 0.25, 0.25], ["Ir", "4d", 0.75, 0.75, 0.75], ["Si", "4b", 0.5, 0.5, 0.5]], "relaxed_in": "r²SCAN", "before_relaxation": {"source": "a calculated one from the Open Quantum Materials Database", "space_group": "F-43m", "cell": {"a": 5.812}, "sites": [["Mn", "4a", 0, 0, 0], ["Fe", "4c", 0.25, 0.25, 0.25], ["Ir", "4d", 0.75, 0.75, 0.75], ["Si", "4b", 0.5, 0.5, 0.5]]}}, "values": {"formation_energy_eV_per_atom": -0.408, "energy_above_hull_meV_per_atom": 128, "cohesive_energy_eV_per_atom": 5.33, "band_gap_eV": 0.0, "states_at_fermi_level_per_eV_per_atom": 0.42, "unenhanced_sommerfeld_coefficient_mJ_per_K2_per_mol_of_atoms": 1.0, "density_g_per_cm3": 11.12, "volume_Å3_per_atom": 12.36, "magnetic_order": "antiferromagnetic", "kind_of_order_is_decided_in_this_method": true, "net_moment_μB_per_formula_unit": 0.0, "formation_energy_with_spin_orbit_eV_per_atom": -0.402, "band_gap_with_spin_orbit_eV": 0.0, "states_at_fermi_level_with_spin_orbit_per_eV_per_atom": 0.43, "dimensions_of_bonding": 3, "is_polar": false, "nearest_neighbours_Å": {"Fe–Si": 2.52, "Mn–Fe": 2.52, "Mn–Ir": 2.52}, "neighbours": {"Mn": "4 Fe at 2.52 Å, 4 Ir at 2.52 Å and 6 Si at 2.91 Å", "Fe": "4 Mn at 2.52 Å, 4 Si at 2.52 Å and 6 Ir at 2.91 Å", "Ir": "4 Mn at 2.52 Å, 4 Si at 2.52 Å and 6 Fe at 2.91 Å", "Si": "4 Fe at 2.52 Å, 4 Ir at 2.52 Å and 6 Mn at 2.91 Å"}, "lowest_mixture_of_other_formulas": [{"formula": "MnIrSi", "space_group": "Pnma", "share_of_atoms": 0.75, "formation_energy_eV_per_atom": -0.715, "structure_is_from": "the Materials Project"}, {"formula": "Fe", "share_of_atoms": 0.25}], "energy_above_that_mixture_meV_per_atom": 128}, "notes_on_the_results": {"notes": ["The formation energy is relative to antiferromagnetic δ-Mn (lower in r²SCAN than its usual form), ferromagnetic bcc Fe, fcc Ir and diamond Si.", "In its magnetic order, a distortion strains the crystal by up to 0.7% and shifts atoms by up to 0.04 Å, which is averaged out in the structure that is given."]}, "run_times": {"relaxation_and_ground_state": ["The learned potential PET-OMat, first guess at the structure, which DFT may not use (4 atoms): 10 s on 4 vCPUs (AMD EPYC).", "r²SCAN single point, 16 runs (spin-polarised): from 6 s (4 atoms, 6×6×6 k-mesh) to 43 s (16 atoms, 256 k-points, light settings) on 4 vCPUs (AMD EPYC), summing to 5.0 min.", "r²SCAN single point (16 atoms, 256 k-points, spin-polarised, light settings): 18 s on 16 vCPUs (AMD EPYC).", "r²SCAN relaxation, 3 runs (4 atoms, 9×9×9 k-mesh, spin-polarised): from 11 s (5 steps) to 12 s (6 steps) on 4 vCPUs (AMD EPYC), summing to 35 s.", "r²SCAN relaxation, 6 runs (spin-polarised): from 9 s (4 atoms, 16×16×16 k-mesh, 2 steps) to 22 s (16 atoms, 256 k-points, 5 steps) on 16 vCPUs, summing to 83 s.", "r²SCAN single point, 2 runs (4 atoms, spin-polarised, light settings): 12 s (9×9×9 k-mesh) and 13 s (1,024 k-points) on 4 vCPUs (AMD EPYC).", "r²SCAN single point with band energies (8 atoms, 864 k-points, bands at 213 k-points, spin-polarised): 18 s on 16 vCPUs (AMD EPYC).", "r²SCAN single point with density of states (8 atoms, 196 k-points, 1,568-point k-mesh for the density of states, spin-polarised): 9 s on 16 vCPUs (AMD EPYC).", "r²SCAN+SOC single point with density of states (8 atoms, 196 k-points, 1,568-point k-mesh for the density of states): 44 s on 16 vCPUs (AMD EPYC).", "Together these used 70 vCPU-minutes."]}}